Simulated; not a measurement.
{"formula": "Y2GeTaN5", "space_group": "Cmc2_1", "property": "electric field gradients and quadrupole couplings", "method": {"name": "r²SCAN", "program": "dft", "known_error": "In our tests on 74 crystals, 83 quadrupole couplings of various elements lay typically 10% from the measured ones, and within 25% four times in five, though small ones can be far off."}, "notes": ["The gradients are for atoms at rest. Vzz is the tensor's principal value of largest size. A coupling is the size of eQVzz/h, for the isotope's tabulated quadrupole moment Q (Stone, IAEA, INDC(NDS)-0833, 2021). A site's number counts its element's sites in the structure's order.", "Spin–orbit coupling is left out, which can move the gradients at and beside Ta. In our tests it moved some heavy elements' by next to nothing, and Bi's in Bi₂Se₃ by over half."], "caution": "Some of these results are doubtful; see the notes after them.", "values": {"sites": {"Y1": {"Vzz_1e21_V_per_m2": -9.82, "asymmetry": 0.66}, "Y2": {"Vzz_1e21_V_per_m2": -10.1, "asymmetry": 0.73}, "Ge": {"Vzz_1e21_V_per_m2": 8.51, "asymmetry": 0.02, "isotope": "73Ge", "quadrupole_coupling_size_MHz": 40.3, "highest_NQR_line_MHz": 6.72}, "Ta": {"Vzz_1e21_V_per_m2": -8.85, "asymmetry": 0.92, "isotope": "181Ta", "quadrupole_coupling_size_MHz": 678, "highest_NQR_line_MHz": 132}, "N1": {"Vzz_1e21_V_per_m2": 4.71, "asymmetry": 0.65, "Vzz_axis": "along a", "isotope": "14N", "quadrupole_coupling_size_MHz": 2.33, "highest_NQR_line_MHz": 2.13}, "N2": {"Vzz_1e21_V_per_m2": 1.41, "asymmetry": 0.29, "Vzz_axis": "along a", "isotope": "14N", "quadrupole_coupling_size_MHz": 0.696, "highest_NQR_line_MHz": 0.572}, "N3": {"Vzz_1e21_V_per_m2": -0.92, "asymmetry": 0.33, "Vzz_axis": "at 50° to its shortest bond (to Ta)", "isotope": "14N", "quadrupole_coupling_size_MHz": 0.455, "highest_NQR_line_MHz": 0.379}, "N4": {"Vzz_1e21_V_per_m2": -1.96, "asymmetry": 0.44, "Vzz_axis": "along a", "isotope": "14N", "quadrupole_coupling_size_MHz": 0.968, "highest_NQR_line_MHz": 0.833}, "N5": {"Vzz_1e21_V_per_m2": 4.49, "asymmetry": 0.19, "Vzz_axis": "towards a neighbouring Ge", "isotope": "14N", "quadrupole_coupling_size_MHz": 2.22, "highest_NQR_line_MHz": 1.77}}}, "structure": {"cell": {"a": 3.16, "b": 13.604, "c": 10.119}, "sites": [["Y", "4a", 0, 0.1177, 0], ["Y", "4a", 0, 0.1297, 0.4322], ["Ge", "4a", 0, 0.4918, 0.2387], ["Ta", "4a", 0, 0.2249, 0.7072], ["N", "4a", 0, 0.0587, 0.6672], ["N", "4a", 0, 0.2854, 0.0694], ["N", "4a", 0, 0.2959, 0.342], ["N", "4a", 0, 0.3705, 0.7017], ["N", "4a", 0, 0.4998, 0.4209]], "relaxed_in": "r²SCAN", "starting_structure": "a calculated one from the Alexandria database"}, "ground_state": {"method": "r²SCAN", "program": "dft", "energy_above_hull_meV_per_atom": 0, "magnetic_order": "none"}, "notes_on_the_results": {"notes": ["By Löwdin's projections, N1's p orbital along the axis of Vzz holds 1.30 electrons, and the two across it 1.52 each on average; N4's p orbital along the axis of Vzz holds 1.50 electrons, and the two across it 1.40 each on average; N5's p orbital along the axis of Vzz holds 1.33 electrons, and the two across it 1.50 each on average. These counts move charge from anions to cations, so they compare only between sites with like neighbours, and to about 0.03 electron. In our tests such counts followed large changes of a gradient, but not always those of about 10%.", "Where the asymmetry is near 1, Vzz's sign and axis say little.", "The remaining notes are on the crystal's structure and ground state.", "At its size, the gap in r²SCAN is typically 20 to 40% too narrow, by our tests, and can be under half the real one."]}, "run_times": {"this_property": ["r²SCAN single point with electric field gradients (18 atoms, 180 k-points): 32 s on 4 vCPUs (AMD EPYC).", "r²SCAN single point (18 atoms, 180 k-points): 42 s on 4 vCPUs (AMD EPYC).", "Together these used 4.9 vCPU-minutes."]}}